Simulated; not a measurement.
{"formula": "BiInS3", "space_group": "P2_1/m", "property": "point defect", "of": {"defect": "N on S's site", "site": ["S", "2e", 0.748, 0.25, 0.4799]}, "method": {"name": "HSE06 supercell at one k-point, with the atoms held where r²SCAN+rVV10 left them after a search in PBEsol, and corrected for its size", "program": "VASP 6.6.1, with our DFT code for the band gap and the permittivities, and pydefect 0.10.1 for the correction", "known_error": "Only two deep acceptors' levels were checked, which were 0.06 and 0.13 eV deeper than measured."}, "notes": ["Charges from +3 to −1 were calculated, in a supercell of 50 atoms whose images lie 10.2 Å apart. There, at one mean-value k-point, away from Γ, VASP relaxed 19 defect structures with PBEsol, and then, with r²SCAN+rVV10, the best at each charge that the defect held. A relaxation stops, often at its first step in the second functional, once it is predicted to gain under 4 meV more in the first or 8 meV in the second, and that gain is counted. One that runs out of steps may have up to 50 meV left. The size correction (after Kumagai and Oba) uses a static permittivity of 14 to 48 by axis. Of three sites it is on the one that is lowest at a charge of −1, by 0.27 and 0.35 eV in PBEsol. Its other charges were started only there, and on another site its levels may differ.", "Only the nearest neighbours are listed, so longer bonds may be left out.", "The remaining notes are on the crystal's structure and ground state.", "Without spin–orbit coupling, the gap in r²SCAN+rVV10 of a compound of Pb, Bi or Po can be far wider than the real one, as it is in PbTe and Bi₂Te₃.", "With spin–orbit coupling a gap in r²SCAN+rVV10 is usually too narrow, so it needn't be nearer the real one than the gap without."], "caution": "The crystal's structure or ground state is in some doubt; see the notes after the results.", "values": {"host_band_gap_eV": 1.97, "stable_charges": [3, -1], "transition_levels": [{"charges": "+3/-1", "above_valence_band_eV": 0.59, "below_conduction_band_eV": 1.38}]}, "structure": {"cell": {"a": 6.535, "b": 3.887, "c": 9.791, "beta": 92.66}, "sites": [["Bi", "2e", 0.1092, 0.25, 0.3512], ["In", "2e", 0.7436, 0.25, 0.9946], ["S", "2e", 0.0713, 0.25, 0.851], ["S", "2e", 0.4269, 0.25, 0.1474], ["S", "2e", 0.748, 0.25, 0.4799]], "relaxed_in": "r²SCAN+rVV10", "starting_structure": "a calculated one from the Materials Project"}, "ground_state": {"method": "r²SCAN+rVV10", "program": "our DFT code", "energy_above_hull_meV_per_atom": 29, "magnetic_order": "none"}, "notes_on_the_results": {"notes": ["VASP then ran HSE06 on six of the defect's structures and on the perfect cell, with the atoms held. Those are the states that were stable in r²SCAN or might become so, and the hybrid hasn't tested any other charge. The valence-band top is the perfect cell's highest level, moved by r²SCAN's step from its k-point to the true top, and the gap of 2.0 eV is HSE06's by our DFT code. These values leave out spin–orbit coupling, which narrows the ground state's gap by 0.50 eV.", "As the Fermi level rises through the gap, the defect's charge goes from +3 to −1. (+3/−1) lies 0.59 eV above the valence-band top and 1.38 eV below the conduction-band bottom. It takes more than one electron at once (negative U), and there the charge +2 lies 0.14 eV higher, +1 lies 0.58 eV higher and 0 lies 0.37 eV higher.", "Counting from the valence-band top, the study from r²SCAN+rVV10's energies, in the same gap, has (+3/−1) at 0.53 eV.", "At a charge of −1, it has 3 Bi at 2.21 Å, where S had 3 Bi at 2.69 to 2.73 Å, and lies 0.6 Å off the site. At a charge of +3, it has 1 S at 1.57 Å and 2 Bi at 2.43 to 2.52 Å, where S had 3 Bi at 2.69 to 2.73 Å (of which 1 Bi is now 3.11 Å away), and lies 0.4 Å off the site, and one S atom has moved 2.9 Å towards the defect's site, and two S have formed a bond of 2.49 Å.", "The remaining notes are on the crystal's structure and ground state.", "The crystal lies 29 meV per atom above another structure of this formula, one built by analogy with a form of InSbS₃, in space group Pnma."]}, "run_times": {"this_property": ["Our DFT code, r²SCAN single point, 2 runs (10 atoms): 7 s (36 k-points) and 39 s (150 k-points) on 4 vCPUs.", "Our DFT code, r²SCAN single point with band energies (10 atoms, 36 k-points, bands at 102 k-points): 7 s on 16 vCPUs (Intel Xeon).", "Our DFT code, r²SCAN single point with band energies, 4 runs (10 atoms): from 8 s (72 k-points, bands at 4 k-points) to 15 s (36 k-points, bands at 46 k-points) on 4 vCPUs (Intel Xeon), summing to 48 s.", "Our DFT code, HSE06 single point with band energies (10 atoms, 36 k-points, bands at 5 k-points): 73 s on 16 vCPUs (AMD EPYC).", "Our DFT code, r²SCAN DFPT Γ-point phonons, permittivity and Born charges with their ground state (10 atoms, 60 k-points, further k-points of its own for the field's response): 84 s on 4 vCPUs (AMD EPYC 9R45).", "pydefect, finite-size charge corrections, 28 runs: 2 to 4 s each on 4 vCPUs, summing to 76 s.", "Its runs, timed or not, include those on the perfect crystal, and the semilocal search for the defect's structures."]}}